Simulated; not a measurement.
{"formula": "KVO2(SO4)", "space_group": "P2_12_12_1", "property": "band gap under pressure", "method": {"name": "r²SCAN, from cells of slightly less and more volume with the shape and atoms relaxed, at 0 K", "program": "dft", "known_error": "In our tests of r²SCAN on nine mostly stiff crystals without moments, the gap's dE/d ln V was on average 1.0 eV from the measured one and its dE/dP 7 meV per GPa, though a soft crystal's error per GPa can be many times that."}, "notes": ["The remaining notes are on the crystal's structure and ground state.", "In our tests on thirteen oxides of pentavalent V, the gap in r²SCAN was from 13% narrower than the measured one to 30% wider, and more often wider."], "values": {"gap_slope_with_pressure_meV_per_GPa": 72.5, "gap_slope_with_log_volume_eV": -1.99, "least_direct_gap_slope_with_log_volume_eV": -2.24, "hydrostatic_bulk_modulus_GPa": 27.5}, "structure": {"cell": {"a": 5.437, "b": 8.322, "c": 11.09}, "sites": [["K", "4a", 0.0286, 0.1911, 0.1388], ["V", "4a", 0.034, 0.6545, 0.9382], ["S", "4a", 0.0343, 0.0509, 0.7892], ["O", "4a", 0.0103, 0.9897, 0.4935], ["O", "4a", 0.0124, 0.1484, 0.8964], ["O", "4a", 0.1138, 0.8869, 0.8105], ["O", "4a", 0.1639, 0.2895, 0.49], ["O", "4a", 0.2, 0.5576, 0.7852], ["O", "4a", 0.2111, 0.1268, 0.6984]], "relaxed_in": "r²SCAN", "starting_structure": "a calculated one from the Materials Project"}, "ground_state": {"method": "r²SCAN", "program": "dft", "energy_above_hull_meV_per_atom": 0, "band_gap_eV": 2.04, "magnetic_order": "none"}, "notes_on_the_results": {"notes": ["With 2% less and more volume (steps of 0.02 in ln V), and the shape and atoms relaxed, the pressure changes by +0.58 and −0.52 GPa, which is a bulk modulus of 27.5 GPa. Each 1% of volume changes a by 0.35%, b by 0.62% and c by 0.04%.", "The r²SCAN gap changes by +40 meV when squeezed and by −39 meV when stretched, so dE/d ln V is −1.99 eV and dE/dP is 72.5 meV per GPa.", "The least direct gap changes by +49 meV when squeezed and by −41 meV when stretched, so its dE/d ln V is −2.24 eV and its dE/dP is 81.4 meV per GPa."]}, "run_times": {"this_property": ["r²SCAN relaxation in a fixed cell, 8 runs (36 atoms, 90 k-points): from 28 s (2 steps) to 5.4 min (8 steps) on 16 vCPUs (AMD EPYC), summing to 12 min.", "r²SCAN single point with band energies, 3 runs (36 atoms, 24 k-points): from 31 s (bands at 54 k-points) to 37 s (bands at 53 k-points) on 16 vCPUs (AMD EPYC), summing to 1.8 min.", "Together these used 3.8 vCPU-hours."]}}